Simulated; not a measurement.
{"formula": "ScZr4P5", "space_group": "I4/mmm", "property": "plasma frequency and Fermi velocity", "method": {"name": "r²SCAN", "program": "The DFT code and BoltzTraP2 26.3.1", "known_error": "In our tests on 28 metals, its plasma frequencies missed the measured ones by 13% in the median and were mostly too high, most of all in the magnets Fe and FeSn, at 1.7 and 2.6 times the measured."}, "notes": ["BoltzTraP2 interpolated the bands from 1872 irreducible k-points. The sums over the Fermi surface are at 300 K, without spin–orbit coupling. The plasma frequency is Drude's, unscreened. All electrons are taken to have one mean free path λ, which isn't calculated. Correlations that make electrons heavier are left out."], "values": {"plasma_frequency_eV": 5.69, "rms_fermi_velocity_1e5_m_per_s": 7.4, "resistivity_times_mean_free_path_1e-16_ohm_m2": 11.9, "lowest_plasma_frequency_eV": 5.21, "highest_plasma_frequency_eV": 5.91, "resistivity_times_mean_free_path_along_best_axis_1e-16_ohm_m2": 10.7, "resistivity_times_mean_free_path_along_worst_axis_1e-16_ohm_m2": 15.0}, "structure": {"cell": {"a": 3.742, "c": 26.484}, "sites": [["Sc", "2a", 0, 0, 0], ["Zr", "4e", 0, 0, 0.2001], ["Zr", "4e", 0, 0, 0.4], ["P", "2b", 0, 0, 0.5], ["P", "4e", 0, 0, 0.0997], ["P", "4e", 0, 0, 0.3]], "relaxed_in": "r²SCAN", "starting_structure": "a calculated one from the Alexandria database"}, "ground_state": {"method": "r²SCAN", "program": "dft", "energy_above_hull_meV_per_atom": 29, "magnetic_order": "none"}, "notes_on_the_results": {"notes": ["The plasma frequency is 5.91 eV in the ab plane and 5.21 along c, with a root mean square of 5.69. On their own k-mesh, these sums have 0.42 states per eV and atom at the Fermi level.", "The resistivity times λ is 10.7 × 10⁻¹⁶ Ω m² in the ab plane and 15.0 along c, with a harmonic mean of 11.9."]}, "run_times": {"this_property": ["r²SCAN single point with band energies (10 atoms, 256 k-points, bands at 51 k-points): 17 s on 4 vCPUs (AMD EPYC).", "r²SCAN single point with band energies, 9 runs (10 atoms, 256 k-points): from 9 s (bands at 132 k-points) to 22 s (bands at 320 k-points) on 16 vCPUs (AMD EPYC), summing to 2.5 min.", "BoltzTraP2, band interpolation and Boltzmann transport, 5 runs (10 atoms, 11 bands): from 14 s (273 irreducible k-points) to 37 s (1,872 irreducible k-points) on 4 vCPUs (AMD EPYC), summing to 1.8 min.", "Together these used 48 vCPU-minutes."]}}